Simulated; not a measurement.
{"formula": "BaLa2ZnO5", "space_group": "I4/mcm", "property": "quasiparticle band gap", "method": {"name": "G₀W₀ from r²SCAN with the DFT code's correction for the incomplete basis and the self-energy's off-diagonal terms, without phonons or spin–orbit coupling, but for the values that name the coupling", "program": "The DFT code, with the basis correction and the off-diagonal terms from", "known_error": "In our tests on 3 compounds of La or Th, G₀W₀ from r²SCAN with the basis correction and the off-diagonal terms missed 3 measured band gaps by 0.4 eV on average (by 7% in the median) and by 0.6 at worst, and was always too wide. Spin–orbit coupling was included in those tests."}, "notes": ["For the gap with spin–orbit coupling, each band edge is moved as the coupling moves it in r²SCAN.", "Excitons absorb light below this gap: by some tens of meV in a covalent semiconductor, by up to several tenths of an eV in an oxide, and by 1 to 4 eV where molecular ions or separate groups, such as NO₂⁻ or VO₄³⁻, hold them.", "Coordinates of k are in the reciprocal axes of the conventional cell."], "values": {"band_gap_eV": 5.13, "gap_type": "indirect", "valence_top_at": "Γ", "conduction_bottom_at": "zone-boundary point k = (0, 0, 1)", "least_direct_gap_eV": 5.32, "least_direct_gap_at": "zone-boundary point k = (0, 0, 1)", "numerical_error_eV": 0.26, "quasiparticle_weight_at_valence_top": 0.77, "quasiparticle_weight_at_conduction_bottom": 0.82, "gap_between_the_same_states_in_r²SCAN_eV": 3.59, "gap_between_the_same_states_with_bare_exchange_eV": 14.2, "band_gap_with_spin_orbit_eV": 5.09, "least_direct_gap_with_spin_orbit_eV": 5.32}, "measured": ["Measured: optical gap 4.7 eV (roughly, from a Tauc plot for an indirect gap, at an unstated temperature, by diffuse reflectance, on a powder)."], "structure": {"cell": {"a": 6.905, "c": 11.588}, "sites": [["Ba", "4a", 0, 0, 0.25], ["La", "8h", 0.1747, 0.6747, 0], ["Zn", "4b", 0, 0.5, 0.25], ["O", "4c", 0, 0, 0], ["O", "16l", 0.1452, 0.6452, 0.3661]], "relaxed_in": "r²SCAN", "starting_structure": "a measured one from the Crystallography Open Database"}, "ground_state": {"method": "r²SCAN", "program": "dft", "energy_above_hull_meV_per_atom": 0, "band_gap_eV": 3.59, "magnetic_order": "none"}, "notes_on_the_results": {"notes": ["On 16 k-points, with the screening and the empty bands cut off at 100 eV, G₀W₀'s gap is an unconverged 4.94 eV between the two states that form the edges with the basis correction, but before the bands mix. Extrapolating the mesh, from 8 and 16 points, changes that by 0.00 eV. The DFT code's own correction for the incomplete basis, taken from two further runs on that finer mesh, one without it and one with it and with the program's own choice of bands and screening cutoff, changes it by +0.40 eV. The self-energy's off-diagonal terms, which let the bands mix, are from one more run on that mesh, with more bands, and change the gap by −0.21 eV. The numerical error is about ±0.26 eV, mostly from the basis. The basis's share of that error isn't measured for this crystal, but is taken as 40% of the correction, and at least 0.25 eV. That of the mixing is taken as 1% of the gap.", "r²SCAN can mix the empty f levels of La with the d levels, which the off-diagonal terms can undo.", "The weights Z, the gaps between the same states and any remark on the bands' order are for the states before they mix.", "The compact d and f levels of La and Zn converge very slowly with the basis in GW, so where they form a band edge, the gap rests on the DFT code's correction for that basis, and may be off by a few tenths of an eV. Its accuracy isn't established for Zn, where the error may be larger.", "The quasiparticle equation is linearised, but for the off-diagonal terms' effect, which is the difference between its roots with and without them. The weights Z are from the runs without the basis correction.", "The DFT code gives the quasiparticle levels and their correction for the basis, and our own scripts extrapolate them in k-points and interpolate them onto a denser mesh of k-points."]}, "run_times": {"this_property": ["G₀W₀@r²SCAN quasiparticle energies with their ground state, 2 runs (18 atoms, 701 bands, 100 eV screening cutoff): 39 s (2×2×2 k-mesh) and 56 s (16 k-points) on 4 vCPUs (AMD EPYC).", "r²SCAN single point with band energies (18 atoms, 32 k-points, bands at 2 k-points): 9 s on 4 vCPUs (AMD EPYC).", "G₀W₀@r²SCAN quasiparticle energies without the basis correction, with their ground state (18 atoms, 16 k-points, 701 bands, 100 eV screening cutoff): 93 s on 4 vCPUs (Intel Xeon).", "G₀W₀@r²SCAN quasiparticle energies with the basis correction, with their ground state (18 atoms, 16 k-points, 489 bands, 101 eV screening cutoff): 2.1 min on 4 vCPUs (Intel Xeon).", "G₀W₀@r²SCAN quasiparticle energies with the basis correction and off-diagonal terms, with their ground state (18 atoms, 16 k-points, 644 bands, 101 eV screening cutoff): 9.1 min on 4 vCPUs (Intel Xeon).", "r²SCAN+SOC single point with band energies (18 atoms, 32 k-points, with a search for the band edges over many further k-points): 22 s on 16 vCPUs (AMD EPYC).", "Together these used 64 vCPU-minutes."]}}